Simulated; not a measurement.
{"formula": "HfIr2", "space_group": "C2/m", "property": "orbital make-up of the electronic states", "method": {"name": "r²SCAN, with Löwdin's projections of the states", "program": "our DFT code", "known_error": "In our tests on 61 crystals, our DFT code and VASP agreed within 0.05 eV on a centre and 1 point on a share nine times in ten, but another choice of orbitals often changes a share by 10 to 60% of itself, and typically moves a centre by 0.1 eV, or by 0.3 for an early metal's d and 0.7 for a metal's p."}, "notes": ["Our DFT code projects the states on free atoms' orbitals, made orthogonal by Löwdin's method, and our own script averages over energy, so counts and shares are approximate.", "A shell's centre is the mean energy of the middle 80% of its filled states, over all its element's atoms, and its marks are the means around their 10% and 90% points. Its count includes its share of the bonds, so a formally empty shell has one too.", "Energies are from the Fermi level, and states are counted down to −12 eV, or −17 for Hf 5d. A shell may have gaps between its marks, so its centre is a mean and needn't be a level. Weight in a distant band can pull a mark far out, and the centre too.", "Densities of states are of both spins, and are converged to about 5%, except beside narrow peaks and in dips. Those at the Fermi level are averaged over about 0.1 eV, so beside a steep edge they take in its tail.", "The rest of the states lies in shells that aren't named, such as most elements' outer s, or in no orbital, as between the atoms. Most metals' empty p shells aren't projected on, so their neighbours' counts and shares take in part of that weight.", "These states are calculated without spin–orbit coupling, which would split Hf 5d and Ir 5d."], "values": {"filled_shells": {"Hf 5d": {"electrons_per_atom": 3.0, "centre_eV": -3.3, "lower_mark_eV": -5.9, "upper_mark_eV": -0.8}, "Ir 5d": {"electrons_per_atom": 7.9, "centre_eV": -3.11, "lower_mark_eV": -5.4, "upper_mark_eV": -1.0}}, "states_at_the_fermi_level_per_eV_per_atom": 0.39, "mean_states_per_eV_per_atom_in_ranges_from_the_fermi_level": {"−1.5 to 0 eV": 0.89, "−0.3 to 0 eV": 0.52, "0 to 0.3 eV": 0.41, "0 to 1.5 eV": 0.44}, "shares_at_the_fermi_level_percent": {"Ir 5d": 63, "Hf 5d": 21, "the rest": 16}, "states_at_the_fermi_level_per_eV_per_atom_of_its_element": {"Hf 5d": 0.24, "Ir 5d": 0.37}}, "structure": {"cell": {"a": 8.858, "b": 4.049, "c": 5.564, "beta": 105.4}, "sites": [["Hf", "4i", 0.3544, 0, 0.1865], ["Ir", "2a", 0, 0, 0], ["Ir", "2c", 0, 0, 0.5], ["Ir", "4i", 0.3223, 0, 0.667]], "relaxed_in": "r²SCAN", "starting_structure": "a calculated one from the Alexandria database"}, "ground_state": {"method": "r²SCAN", "program": "our DFT code", "energy_above_hull_meV_per_atom": 63, "magnetic_order": "none"}, "notes_on_the_results": {"notes": ["Within 1.5 eV of the Fermi level the density of states, per eV and atom and averaged over about 0.1 eV, is highest (1.35) at the lower end of that range. Within 1.5 eV of the Fermi level it is lowest (0.35) at +0.95 eV.", "The remaining notes are on the crystal's structure and ground state.", "The crystal lies 63 meV per atom above another structure of this formula, one from OQMD in space group I4_1/amd."]}, "run_times": {"this_property": ["Our DFT code, r²SCAN single point with density of states (6 atoms, 700 k-points, 3,888-point k-mesh for the density of states): 29 s on 16 vCPUs (AMD EPYC)."]}}